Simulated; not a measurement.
{"formula": "Ca2MgRh4Sb3", "space_group": "P-4m2", "property": "orbital make-up of the electronic states", "method": {"name": "r²SCAN, with Löwdin's projections of the states", "program": "our DFT code", "known_error": "In our tests on 61 crystals, our DFT code and VASP agreed within 0.05 eV on a centre and 1 point on a share nine times in ten, but another choice of orbitals often changes a share by 10 to 60% of itself, and typically moves a centre by 0.1 eV, or by 0.3 for an early metal's d and 0.7 for a metal's p."}, "notes": ["Our DFT code projects the states on free atoms' orbitals, made orthogonal by Löwdin's method, and our own script averages over energy, so counts and shares are approximate.", "A shell's centre is the mean energy of the middle 80% of its filled states, over all its element's atoms, and its marks are the means around their 10% and 90% points. Its count includes its share of the bonds, so a formally empty shell has one too.", "Energies are from the Fermi level, and states are counted down to −12 eV, or −17 for Sb 5s and Sb 5p. A shell may have gaps between its marks, so its centre is a mean and needn't be a level. Weight in a distant band can pull a mark far out, and the centre too.", "Densities of states are of both spins, and are converged to about 5%, except beside narrow peaks and in dips. Those at the Fermi level are averaged over about 0.1 eV, so beside a steep edge they take in its tail.", "The rest of the states lies in shells that aren't named, such as most elements' outer s, or in no orbital, as between the atoms. Most metals' empty p shells aren't projected on, so their neighbours' counts and shares take in part of that weight.", "The empty d shell of Ca is projected on for the shares, and not for the counts.", "The d shell of Ca is wide enough to take in part of the neighbours' states, so its weight at the Fermi level can be too high.", "These states are calculated without spin–orbit coupling, which would split Sb 5p."], "values": {"filled_shells": {"Rh 4d": {"electrons_per_atom": 8.7, "centre_eV": -2.52, "lower_mark_eV": -4.5, "upper_mark_eV": -1.2}, "Sb 5s": {"electrons_per_atom": 1.6, "centre_eV": -10.31, "lower_mark_eV": -10.9, "upper_mark_eV": -6.1}, "Sb 5p": {"electrons_per_atom": 3.7, "centre_eV": -3.89, "lower_mark_eV": -5.4, "upper_mark_eV": -0.8}}, "states_at_the_fermi_level_per_eV_per_atom": 0.57, "mean_states_per_eV_per_atom_in_ranges_from_the_fermi_level": {"−1.5 to 0 eV": 0.53, "−0.3 to 0 eV": 0.56, "0 to 0.3 eV": 0.53, "0 to 1.5 eV": 0.48}, "shares_at_the_fermi_level_percent": {"Rh 4d": 43, "Sb 5p": 30, "Ca 3d": 14, "Sb 5s": 2, "the rest": 12}, "states_at_the_fermi_level_per_eV_per_atom_of_its_element": {"Ca 3d": 0.39, "Rh 4d": 0.6, "Sb 5s": 0.029, "Sb 5p": 0.57}}, "structure": {"cell": {"a": 4.299, "c": 11.124}, "sites": [["Ca", "2g", 0, 0.5, 0.2495], ["Mg", "1a", 0, 0, 0], ["Rh", "1c", 0.5, 0.5, 0.5], ["Rh", "1d", 0, 0, 0.5], ["Rh", "2g", 0, 0.5, 0.8631], ["Sb", "1b", 0.5, 0.5, 0], ["Sb", "2g", 0, 0.5, 0.6336]], "relaxed_in": "r²SCAN", "starting_structure": "a calculated one from the Alexandria database"}, "ground_state": {"method": "r²SCAN", "program": "our DFT code", "energy_above_hull_meV_per_atom": 50, "magnetic_order": "none"}, "notes_on_the_results": {"notes": ["Within 1.5 eV of the Fermi level the density of states, per eV and atom and averaged over about 0.1 eV, is highest (1.02) at the lower end of that range. Within 1.5 eV of the Fermi level it is lowest (0.30) at the upper end of that range."]}, "run_times": {"this_property": ["Our DFT code, r²SCAN single point with density of states, 2 runs (10 atoms, 256 k-points, 1,350-point k-mesh for the density of states): 26 to 35 s each on 16 vCPUs (AMD EPYC).", "Of these, the runs added for the analysis of the shells (methods run: r²SCAN) used 9.3 vCPU-minutes.", "Of these, the runs added for the analysis of the Fermi level (methods run: r²SCAN) used 6.9 vCPU-minutes.", "A calculation may also rest on runs that weren't added for it."]}}